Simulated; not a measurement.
{"film": "amorphous In–Ga oxide (In:Ga = 1:2)", "defect": "one added O", "series": "Added O atoms in amorphous In–Ga oxide (In:Ga = 1:2), from site to site", "method": "Plane-wave PAW DFT in our DFT code, at the one k-point (¼, ¼, ¼) and at the film's own fixed lattice. r²SCAN found the structures, with the middle of a smooth cutoff at 330 eV in the searches and then at 540 eV. HSE06, DD-PBE0 and HISS are single points at those structures, at 510 eV. DD-PBE0 has 1/ε∞ = 0.284 of exact exchange, by the film's calculated ε∞, and HISS is a double range-separated hybrid. An even number of electrons was relaxed without spin, and then tested for a lower magnetic state in r²SCAN, but in the hybrids only at a peroxide's saddles with a narrow gap. \"HSE06, relaxed\" is no single point, but has each structure converged again in HSE06. At each charge DFT relaxed starting structures about the site. Where a first round of those gave a form of the wanted sort, with an even number of electrons, a learned potential proposed more. The lowest form of that sort was taken, which needn't be the lowest in the cell. Where hops were searched, it then settled, step by step, into any lower minimum that it reaches with its charge kept, either over less than 0.2 eV or, if that minimum is no hop away, by a way no higher than its lowest hop. The film wasn't annealed about it. At −2 the added O is an oxide ion like the rest, and is taken to be the one that is left over when all O are matched to the perfect film's sites by the least movement. At 0 two O are bonded, as a peroxide. The first starts lay within about 3.5 Å of the chosen O, and were followed wherever they relaxed to. The charge −1, which has one hole within 4.2 Å of the added O, was searched from their forms. A single hole counts as trapped if two atoms have at least 0.45 of its spin in r²SCAN, by Hirshfeld's moments. r²SCAN tends to spread a hole, and to distort the film too little about it. It may find none where a hybrid would, and the hybrids' single points may bind one too weakly. That, or a missed form, would make the correlation energy U too low. So a hole was also relaxed in HSE06 directly, with the metals pushed back from one O near the defect, and the spin set there. It began from r²SCAN's lowest minimum, or from the form with no hole, and r²SCAN's starts may include its result. In \"HSE06, relaxed\", levels and comparisons between sites take the lower of the two forms, unless that hole went over 4.2 Å away. Where it's over 0.1 eV the lower, those comparisons leave out the other methods' values that involve this charge, as a film's means always do. They leave out those values in every method where HSE06's hole didn't stay at the defect, and r²SCAN's lies over 0.2 eV above one that spread or went elsewhere. A formation energy has the Fermi level at the same method's conduction edge, counts O from ½O₂ at rest, and has Kumagai and Oba's correction for a charge's images. A level (q/q′) is the Fermi level at which those charges' lowest forms tie. Unless they say otherwise, levels are counted from the same method's conduction edge in the perfect cell, with its atoms at rest, so a positive one is in the band. The valence edge is that cell's highest filled level, and a level under it means that the holes would rather be in the band. Two charges' forms may lie at different places, and what is calculated from both then includes the energy of that move. The edges are from a 2×2×2 mesh through Γ. Electrons that spread over more than a quarter of the atoms are the band's, and give no value. Atoms' charges and spins, lengths and harmonic wavenumbers are r²SCAN's, the last with all but the defect's own atoms held. A free energy adds the ideal gases, those atoms' modes and an O₂'s spin states, less the chosen O's three modes for each O of the film that those atoms include or replace, and no other change in the film's vibrations or edges. To see whether the glass itself had relaxed, each of r²SCAN's forms was undone and relaxed, which can miss a gain. A form one hop away wasn't, and may include one. It's the end of a hop that was recorded, and others may end lower. In, Ga and Zn count as bonded to O, F or N within 2.65, 2.35 and 2.5 Å, and to Cl within 0.35 more. Two anions are bonded within 2.1 Å, or 2.3 with Cl. A metal's count of O leaves out an added O₂. Its bond to O is broken or made if it passes that length by 0.15 Å on both sides. Coordinates are in Å from the middle of the defect's anions, or from the O that has most of a lone hole, as are a form's distances to the chosen site and to other forms. The film's change leaves out any atom that is added or taken out, with its bonds.", "film's_making": "The film is modelled by 8 cubic, periodic and stoichiometric cells of 180 atoms, with no surface and no hydrogen of their own. A learned potential cooled each from a melt, at 10 K/ps from 1,900 to 700 K, at no pressure. r²SCAN relaxed the cells to zero pressure, though a cube keeps a shear stress of about 1 GPa, and aged them: it put a vacancy (neutral, and +2) or a proton at each O, or a hydride beside each metal atom, relaxed, undid that and relaxed again, and kept any form that was over 0.04 eV lower with no O–O or metal–metal bond. A wider search can still find lower ones. A sputtered or ALD film isn't made so, and its structure may differ.", "known_errors": "At 30 sites of ten such defects in three compositions, r²SCAN's search was repeated with up to twice the starts and other random shakes. Of their 55 forms, 51 kept their energy within 0.05 eV. The other four differed by 0.3 to 0.5 eV (20 to 35% of r²SCAN's mean gap), two each way, so a search can miss a lower form. In cells four times as large, relaxed again in r²SCAN at the lower cutoff and with no new search, 55 formation energies moved by 0.13 eV, and 39 levels by 0.12 (root mean squares; both about 9% of that gap). Those of charged added O, of two holes and of two trapped electrons moved by up to 0.5. At the same structures, 16 r²SCAN levels differed in VASP by 0.04 eV, and 47 formation energies by 0.08 (root mean squares; 3 and 6% of that gap). From each method's conduction edge, 27 two-electron levels of added O, and of N, F or Cl in an O's place, lay on average 0.60 eV higher in r²SCAN than in the RPA with G₀W₀'s edge, and 0.42 higher in HSE06 (20 and 14% of G₀W₀'s gap). DD-PBE0's and HISS's differed from the RPA's by 2 and 4% of it (root mean squares).", "lab_check": "No energy or level of this defect in an amorphous film was compared with a measurement, so those and their trends with composition are unchecked. We found no sound measured energy of a peroxide of In, Ga or Zn. In crystals, the enthalpies of making Li₂O₂, SrO₂ and BaO₂ from their metals' oxides and O₂ were compared with measured ones, at 298 K and with r²SCAN's harmonic modes. HSE06's were too high by 0.29 eV for each added O (a root mean square; 49% of their size), which misses our bar of 0.2 eV, DD-PBE0's by 49%, HISS's by 41% and r²SCAN's by 27%. HSE06's changes between metals were off by 17% of the measured changes, within our bar of 50%. HSE06's gap of amorphous InGaZnO₄ is 21% under measured ones, and DD-PBE0's and HISS's are 8 to 9% over.", "cell": {"atoms": "In24 Ga48 O108", "side_Å": 13.1, "film's_density_g/cm³": 5.82}, "site": "cell 4, site 120, an O that was chosen at random, apart from its cell's others", "cell's_gap_eV": {"r²SCAN": 1.86, "HSE06": 2.96, "DD-PBE0": 4.0, "HISS": 3.95, "HSE06, relaxed": 3.01}, "calculated_static_permittivity_in_the_correction": 12.8, "charges": [{"charge": "0", "starting_structures": "51", "it_is": "a peroxide ion", "bonds": ["O–O at 1.455 Å"], "its_anions": [{"atom": "O", "its_metals_(and_how_many_O_each_has)": "Ga at 1.91 Å (4 O), Ga at 1.94 Å (5 O)", "Bader_charge_e": -0.73}, {"atom": "O", "its_metals_(and_how_many_O_each_has)": "Ga at 1.99 Å (5 O), Ga at 2.03 Å (6 O)", "Bader_charge_e": -0.69}], "from_the_chosen_site_Å": 2.77, "film's_change": {"furthest_move": "O by 0.65 Å", "move_over_0.5_Å": "1 O"}, "atoms_within_3.5_Å_xyz": "O 0.01 -0.20 0.70; O -0.01 0.20 -0.70; Ga -1.21 -1.67 0.77; Ga 1.87 -0.02 1.24; Ga -1.19 1.76 -1.09; Ga -0.34 -1.14 -2.18; O -1.73 -1.95 -0.95; O -0.40 2.73 0.31; O 2.93 -0.04 -0.33; O -1.29 0.63 -2.65; O 1.10 -2.38 -1.55; O -2.88 1.39 -0.18; O 1.32 -0.33 -2.94; O 2.40 1.98 1.10; O 2.17 -1.79 1.74; O -2.67 -1.01 1.75; Ga 2.64 -1.25 -1.69; O -1.66 1.42 2.62; O 1.50 0.55 3.02; O -0.35 -2.98 1.64", "its_own_atoms'_wavenumbers_cm⁻¹": [947, 586, 490, 376, 290, 260], "formation_energy_eV": {"r²SCAN": 0.88, "HSE06": 1.06, "DD-PBE0": 1.05, "HISS": 1.01, "HSE06, relaxed": 1.05}, "to_add_for_a_free_energy_eV": {"against": "0.2 bar of O₂"}}, {"charge": "−1", "starting_structures": "15", "its_anions": [{"atom": "O", "its_metals_(and_how_many_O_each_has)": "Ga at 2.02 Å (5 O), In at 2.09 Å (5 O), In at 2.11 Å (6 O)", "Bader_charge_e": -1.0, "spin": 0.5}], "atoms_with_at_least_0.1_of_the_hole's_spin": [{"atom": "O", "its_metals_(and_how_many_O_each_has)": "Ga at 2.02 Å (5 O), In at 2.09 Å (5 O), In at 2.11 Å (6 O)", "Bader_charge_e": -1.0, "spin": 0.5, "is_the_defect's_own_atom": true}, {"atom": "O", "its_metals_(and_how_many_O_each_has)": "Ga at 1.88 Å (4 O), In at 2.13 Å (6 O), In at 2.27 Å (6 O)", "Bader_charge_e": -1.18, "spin": 0.26, "from_the_first_Å": 2.31, "is_the_defect's_own_atom": false}, {"atom": "O", "its_metals_(and_how_many_O_each_has)": "Ga at 1.85 Å (4 O), Ga at 1.92 Å (5 O), Ga at 2.02 Å (5 O)", "Bader_charge_e": -1.2, "spin": 0.2, "from_the_first_Å": 2.31, "is_the_defect's_own_atom": false}], "from_the_chosen_site_Å": 6.36, "film's_change": {"furthest_move": "O by 0.78 Å", "move_over_0.5_Å": "6 O", "bonds_broken": "1 In–O and 3 Ga–O", "bonds_made": "2 In–O and 1 Ga–O"}, "atoms_within_3.5_Å_xyz": "O 0.00 0.00 0.00; Ga 1.35 -0.76 -1.29; In -1.31 1.59 0.38; In 0.13 -1.57 1.41; O 2.01 0.92 -0.65; O -1.68 -1.58 0.04; Ga -1.63 -0.89 -1.71; O -1.73 0.97 -1.84; O 1.52 -2.25 -0.13; O -0.04 -1.60 -2.33; O -0.58 1.69 2.34; O 2.08 -0.48 2.18; O 0.03 3.06 -0.35; Ga 1.39 2.47 -1.44; Ga 2.93 0.88 1.14; O -0.72 -0.97 3.27", "formation_energy_eV": {"r²SCAN": 0.12, "HSE06": 0.37, "DD-PBE0": -0.06, "HISS": -0.05, "HSE06, relaxed": 0.31}, "of_which_the_images'_correction_in_r²SCAN_eV": 0.11, "the_hole_as_it_relaxed_in_HSE06_directly,_with_that_method's_lengths_and_spins": {"its_anions": [{"atom": "O", "its_metals_(and_how_many_O_each_has)": "In at 2.06 Å (5 O), In at 2.07 Å (6 O), Ga at 2.15 Å (5 O), Ga at 2.27 Å (5 O)", "spin": 0.39}], "atoms_with_at_least_0.1_of_the_hole's_spin": [{"atom": "O", "its_metals_(and_how_many_O_each_has)": "Ga at 1.91 Å (5 O), In at 2.14 Å (6 O), In at 2.44 Å (6 O)", "spin": 0.54, "is_the_defect's_own_atom": false}, {"atom": "O", "its_metals_(and_how_many_O_each_has)": "In at 2.06 Å (5 O), In at 2.07 Å (6 O), Ga at 2.15 Å (5 O), Ga at 2.27 Å (5 O)", "spin": 0.39, "from_the_first_Å": 2.15, "is_the_defect's_own_atom": true}], "from_the_chosen_site_Å": 6.12, "from_the_other_charges'_forms_Å": {"0": 7.6, "−2": 0.5}, "film's_change": {"furthest_move": "O by 0.93 Å", "move_over_0.5_Å": "6 O", "bonds_broken": "1 In–O and 3 Ga–O", "bonds_made": "1 In–O and 1 Ga–O"}, "formation_energy_eV": {"HSE06, relaxed": 0.31}}}, {"charge": "−2", "starting_structures": "48", "it_is": "an oxide ion", "its_anions": [{"atom": "O", "its_metals_(and_how_many_O_each_has)": "Ga at 1.92 Å (5 O), In at 2.04 Å (5 O), In at 2.06 Å (5 O)", "Bader_charge_e": -1.3}], "from_the_chosen_site_Å": 6.42, "film's_change": {"furthest_move": "O by 1.07 Å", "move_over_0.5_Å": "8 O", "bonds_broken": "2 In–O and 2 Ga–O", "bonds_made": "1 In–O and 1 Ga–O"}, "atoms_within_3.5_Å_xyz": "O 0.00 0.00 0.00; Ga 1.19 -0.73 -1.32; In -1.41 1.45 0.22; In -0.28 -1.68 1.15; O 2.15 0.94 -0.94; O -1.99 -1.74 -0.15; O 1.35 -2.32 -0.21; Ga -1.83 -0.97 -1.83; O -1.88 0.89 -1.97; O -0.19 -1.62 -2.40; O -0.86 1.67 2.26; O 2.05 -0.42 2.13; O -0.13 2.97 -0.54; Ga 2.75 0.87 0.93; Ga 1.28 2.41 -1.56; O -0.91 -1.04 3.11; O 1.91 2.58 1.17", "its_own_atoms'_wavenumbers_cm⁻¹": [645, 539, 283], "highest_filled_Kohn–Sham_level,_where_it's_over_the_valence_edge_and_lies_at_the_defect,_from_the_conduction_edge_eV": {"r²SCAN": -1.32, "HSE06": -2.4, "DD-PBE0": -3.43, "HISS": -3.38, "HSE06, relaxed": -2.39}, "formation_energy_eV": {"r²SCAN": -0.99, "HSE06": -1.16, "DD-PBE0": -2.06, "HISS": -2.09, "HSE06, relaxed": -1.24}, "of_which_the_images'_correction_in_r²SCAN_eV": 0.44, "to_add_for_a_free_energy_eV": {"against": "0.2 bar of O₂"}}], "between_the_charges'_forms_in_r²SCAN_Å": {"0 and −1": 7.8, "0 and −2": 7.8, "−1 and −2": 0.2}, "levels_from_the_conduction_edge_eV": {"(0/−2)": {"r²SCAN": -0.93, "HSE06": -1.11, "DD-PBE0": -1.56, "HISS": -1.55, "HSE06, relaxed": -1.15}, "(0/−1)": {"r²SCAN": -0.75, "HSE06": -0.69, "DD-PBE0": -1.11, "HISS": -1.06, "HSE06, relaxed": -0.75}, "(−1/−2)": {"r²SCAN": -1.11, "HSE06": -1.53, "DD-PBE0": -2.0, "HISS": -2.04, "HSE06, relaxed": -1.55}}, "those_levels_over_the_valence_edge_eV": {"(0/−2)": {"r²SCAN": 0.93, "HSE06": 1.85, "DD-PBE0": 2.44, "HISS": 2.4, "HSE06, relaxed": 1.86}, "(0/−1)": {"r²SCAN": 1.11, "HSE06": 2.27, "DD-PBE0": 2.89, "HISS": 2.89, "HSE06, relaxed": 2.26}, "(−1/−2)": {"r²SCAN": 0.76, "HSE06": 1.43, "DD-PBE0": 2.0, "HISS": 1.91, "HSE06, relaxed": 1.46}}, "correlation_energy_U,_the_second_electron's_level_less_the_first's_eV": {"r²SCAN": -0.35, "HSE06": -0.84, "DD-PBE0": -0.89, "HISS": -0.98, "HSE06, relaxed": -0.8}, "stablest_of_these_charges_at_the_conduction_edge,_before_any_hop": {"r²SCAN": "−2", "HSE06": "−2", "DD-PBE0": "−2", "HISS": "−2", "HSE06, relaxed": "−2"}, "those_methods_agree_on_it": true, "notes": ["At charge −2, this is the form into which it settled while its hops were searched, 0.13 eV under the first search's lowest in r²SCAN.", "At charge −1, the film doesn't go back once the defect is undone, but in r²SCAN stays 0.06 eV over where it began.", "At charge −2, the film doesn't go back once the defect is undone, but in r²SCAN stays 0.06 eV over where it began."], "note_on_the_runs": "A run of rough relaxations has up to four, with the time of all and the steps of the longest.", "run_times": ["rough r²SCAN relaxations of a search, in our DFT code, 50 runs (180 to 181 atoms): 147 to 2,200 s each on 4 vCPUs (AMD EPYC, AMD EPYC 9755, Intel Xeon).", "relaxations with a learned potential, and not DFT, 2 runs (181 atoms): 7 to 10 s each on one shared H100.", "r²SCAN relaxation and single point, in our DFT code, 7 runs (180 to 181 atoms): 247 to 1,031 s each on 8 vCPUs (AMD EPYC, AMD EPYC 9755, Intel Xeon).", "single points in HSE06, DD-PBE0, HISS, with the search for lower states, in our DFT code, 5 runs (181 atoms): 40 to 111 s each on one H100.", "HSE06 relaxation and single point, in our DFT code, 7 runs (181 atoms): 23 to 67 s each on one H100.", "r²SCAN force constants by finite differences, in our DFT code, 4 runs (180 to 181 atoms): 234 to 530 s each on 8 vCPUs (AMD EPYC, AMD EPYC 9755, Intel Xeon).", "the molecule O₂ in each method, in our DFT code (2 atoms): 44 s on one H200.", "rough r²SCAN relaxations of a search, in our DFT code (180 atoms): 8 s on one H200.", "r²SCAN relaxation and single point, in our DFT code (180 atoms): 12 s on one H200.", "single points in HSE06, DD-PBE0, HISS, with the search for lower states, in our DFT code (180 atoms): 38 s on one H200.", "HSE06 relaxation and single point, in our DFT code (180 atoms): 19 s on one H200.", "single points in r²SCAN, HSE06, DD-PBE0, HISS, with the search for lower states, in our DFT code (180 atoms): 125 s on one H200.", "single points in HSE06, with the search for lower states, in our DFT code (180 atoms): 38 s on one H200."]}